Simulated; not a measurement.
{"formula": "TaRuSi", "space_group": "Ima2", "property": "electric field gradients and quadrupole couplings", "method": {"name": "r²SCAN", "program": "dft", "known_error": "In our tests on 74 crystals, 83 quadrupole couplings of various elements lay typically 10% from the measured ones, and within 25% four times in five, though small ones can be far off."}, "notes": ["The gradients are for atoms at rest. Vzz is the tensor's principal value of largest size. A coupling is the size of eQVzz/h, for the isotope's tabulated quadrupole moment Q (Stone, IAEA, INDC(NDS)-0833, 2021). A site's number counts its element's sites in the structure's order.", "Spin–orbit coupling is left out, which can move the gradients at and beside Ta. In our tests it moved some heavy elements' by next to nothing, and Bi's in Bi₂Se₃ by over half.", "The remaining notes are on the crystal's structure and ground state.", "A real form can lie above another if it is made at high pressure or temperature. DFT can also misrank two forms, as r²SCAN puts rutile above anatase, and hcp Co above bcc."], "caution": "Some of these results are doubtful; see the notes after them.", "structure": {"cell": {"a": 7.257, "b": 11.135, "c": 6.468}, "sites": [["Ta", "4b", 0.25, 0.0009, 0], ["Ta", "4b", 0.25, 0.2192, 0.3613], ["Ta", "4b", 0.25, 0.6963, 0.8755], ["Ru", "4a", 0, 0, 0.3326], ["Ru", "8c", 0.0331, 0.6242, 0.2044], ["Si", "4b", 0.25, 0.0286, 0.5838], ["Si", "8c", 0.0034, 0.6669, 0.5798]], "relaxed_in": "r²SCAN", "starting_structure": "a calculated one from the Materials Project"}, "values": {"sites": {"Ta1": {"Vzz_1e21_V_per_m2": -9.72, "asymmetry": 0.32, "isotope": "181Ta", "quadrupole_coupling_size_MHz": 745, "highest_NQR_line_MHz": 158}, "Ta2": {"Vzz_1e21_V_per_m2": -7.35, "asymmetry": 0.69, "isotope": "181Ta", "quadrupole_coupling_size_MHz": 563, "highest_NQR_line_MHz": 115}, "Ta3": {"Vzz_1e21_V_per_m2": -14.9, "asymmetry": 0.49, "isotope": "181Ta", "quadrupole_coupling_size_MHz": 1142, "highest_NQR_line_MHz": 239}, "Ru1": {"Vzz_1e21_V_per_m2": -3.24, "asymmetry": 0.18, "Vzz_axis": "at 46° to its shortest bond (to Si)", "isotope": "101Ru", "quadrupole_coupling_size_MHz": 36.0, "highest_NQR_line_MHz": 10.7}, "Ru2": {"Vzz_1e21_V_per_m2": -1.61, "asymmetry": 0.67, "Vzz_axis": "at 24° to its shortest bond (to Si)", "isotope": "101Ru", "quadrupole_coupling_size_MHz": 17.9, "highest_NQR_line_MHz": 5.0}, "Si1": {"Vzz_1e21_V_per_m2": 2.69, "asymmetry": 0.53}, "Si2": {"Vzz_1e21_V_per_m2": 0.35, "asymmetry": 0.88}}}, "ground_state": {"method": "r²SCAN", "program": "dft", "energy_above_hull_meV_per_atom": 28, "magnetic_order": "none"}, "notes_on_the_results": {"notes": ["By Löwdin's projections, Ru1's d orbitals hold 7.41 electrons, and dxy + dx²−y² − (dxz + dyz)/2 − dz² is −0.23, with z along the axis of Vzz; Ru2's d orbitals hold 7.40 electrons, and dxy + dx²−y² − (dxz + dyz)/2 − dz² is +0.03, with z along the axis of Vzz. These counts move charge from anions to cations, so they compare only between sites with like neighbours, and to about 0.03 electron. A positive imbalance makes Vzz more positive, but uneven p orbitals, which aren't counted, often outweigh it.", "At Ta1, Ta2, Ta3, Si1 and Si2, a coarser mesh of k-points may change the gradient by up to a quarter, or by 0.04 × 10²¹ V/m² where it is small.", "Where the asymmetry is near 1, Vzz's sign and axis say little.", "The remaining notes are on the crystal's structure and ground state.", "The crystal lies 28 meV per atom above another structure of this formula, one built by analogy with a form of TaFeSi, in space group Pnma."]}, "run_times": {"this_property": ["r²SCAN single point with electric field gradients, 2 runs (18 atoms): 20 s (384 k-points) and 36 s (720 k-points) on 16 vCPUs (AMD EPYC).", "r²SCAN single point (18 atoms, 384 k-points): 28 s on 16 vCPUs (AMD EPYC).", "Together these used 22 vCPU-minutes."]}}